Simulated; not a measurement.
{"formula": "RbMgScO3", "space_group": "Cmcm", "property": "refractive index and optical absorption", "method": {"name": "r²SCAN by independent particles, moved to HSE06's gap, without excitons, local fields, phonons or spin–orbit coupling", "program": "dft", "known_error": "In our tests on 54 crystals with direct gaps over 1.2 eV, it missed the refractive index measured below the gap by 3% on average, while Abbe numbers were about a quarter too high, and absorption near the edge was often only half the measured."}, "notes": ["The remaining notes are on the crystal's structure and ground state.", "The gap in r²SCAN is typically 20 to 30% too narrow, by our tests."], "structure": {"cell": {"a": 5.64, "b": 10.573, "c": 5.658}, "sites": [["Rb", "4c", 0, 0.2458, 0.25], ["Mg", "4c", 0, 0.9354, 0.25], ["Sc", "4c", 0, 0.5659, 0.25], ["O", "4c", 0, 0.748, 0.25], ["O", "8e", 0.2507, 0, 0]], "relaxed_in": "r²SCAN", "starting_structure": "a calculated one from the Alexandria database"}, "values": {"refractive_index_at_long_wavelengths": 1.79, "electronic_permittivity": 3.22, "refractive_index_at_589_nm": 1.82, "refractive_index_at_589_nm_by_polarisation": {"along a": 1.8, "along b": 1.86, "along c": 1.8}, "birefringence_at_long_wavelengths": 0.059, "birefringence_at_589_nm": 0.062, "abbe_number": 44, "onset_of_direct_absorption_at_1_per_μm_eV": 6.04, "onset_above_band_gap_eV": 0.28, "onset_of_direct_absorption_at_10_per_μm_eV": 6.48, "direct_absorption_at_589_nm_per_μm": 0, "efficiency_of_an_ideal_solar_cell_0.5_μm_thick_by_direct_absorption_percent": 0.0}, "ground_state": {"method": "r²SCAN", "program": "dft", "energy_above_hull_meV_per_atom": 33, "magnetic_order": "none"}, "notes_on_the_results": {"notes": ["Every transition is moved up by 0.93 eV, which makes the least direct gap 5.79 eV, as in HSE06. The band gap in HSE06 is 5.77 eV, and without phonons nothing is absorbed between the two.", "The transition across r²SCAN's least direct gap, at Γ, is forbidden or nearly so: its Kane energy 2|p|²/m is under 0.01 eV. The first transition at that point whose mean Kane energy is 1 eV or more lies 0.62 eV higher.", "Some polarisation reaches 1 per μm at 5.99 eV, and at 6.73 eV all of them do, a spread of 0.74 eV. By axis, it is first reached at 5.99 eV along a, 6.73 eV along b and 6.09 eV along c.", "Up to 13 eV, the mean ε₂, smoothed by 0.1 eV, has peaks of 4.6 at 8.3 eV and 4.9 at 9.6 eV.", "The onsets share the error of HSE06's gap. In our tests on crystals other than halides to which it gave 4 to 6 eV, HSE06 missed 14 measured band gaps by 0.4 eV on average, nearly always too narrow, and 28 edges of absorption by as much, either way."]}, "run_times": {"this_property": ["HSE06 single point with band energies (12 atoms, 36 k-points, bands at 5 k-points): 8 s on 16 vCPUs (Intel Xeon).", "r²SCAN single point with independent-particle optics (12 atoms, 96 k-points, 48-point k-mesh for the optics, 95 bands, k·p interpolation between the k-points): 65 s on 4 vCPUs (Intel Xeon).", "r²SCAN single point with independent-particle optics (12 atoms, 96 k-points, 1 k-point for the optics, 34 empty bands): 19 s on 4 vCPUs (Intel Xeon).", "Together these used 7.7 vCPU-minutes."]}}